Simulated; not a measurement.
{"property": "core-level binding energies and their shifts (XPS)", "surface": "bare GaAs(110)", "species": "Hhfac (hexafluoroacetylacetone (enol)), adsorbed whole. 1 of its O is bonded to 1 Ga of the surface; 1 of its C is bonded to 1 As of the surface.", "structure_from": "r²SCAN+rVV10 in our DFT code relaxed it, after a search with a learned potential. It's the lowest structure found in which the adsorbate stays whole, and its reactions, which may lead lower, weren't searched for. In that functional it lies at -1.02 eV from the clean slab and the free adsorbate.", "series": ["Core levels after adsorption of Hhfac on the bare (110) faces of zinc-blende semiconductors, changing the compound"], "slab": "The slab was cut from the bulk crystal, with 5 atomic layers and a bare, relaxed back. The lowest 2 are held. Here its cell has 30 Ga, 30 As, 2 O, 5 C, 6 F and 2 H in all, on 1.35 nm², which makes 0.74 of the added species per nm².", "definition": "A binding energy is the energy that takes one electron out of that atom's core shell, with the other electrons relaxed and the nuclei held, as in the main line of an X-ray photoelectron spectrum (XPS). It counts from the clean face's vacuum level, with the substrate's own lines held where they are on the clean face, as spectra are aligned in practice. A measured spectrum counts from the sample's Fermi level, and so lies several eV lower, so it's the distances between the lines here, the substrate's included, that compare with one. A shift is this line less the other, so that a positive one is a higher binding energy. Its initial-state part is the change in the depth of the shell's Kohn–Sham level without a hole, and its final-state part is the rest, which is negative where the hole is better screened. Satellites, multiplets and vibrations are left out.", "method": "Plane-wave PAW DFT in VASP 6.6.1, in r²SCAN, HSE06 and PBEsol, all on that one structure, with a cutoff of 450 eV, real-space projectors, Gaussian smearing of 0.05 eV, a shifted 2×2 mesh, and the Coulomb kernel cut off across the vacuum. The PAW files are Ga_d, As_GW, O, C, F and H. Each energy is the difference of two self-consistent total energies, with and without the hole (ΔSCF). The hole is spherical and has no spin, and the rest of the core is frozen. The runs have no spin. The electron leaves the slab. Our own classical correction turns the thin slab, with a hole in every cell, into a thick solid with one hole. It treats the hole as a charge in a layered dielectric (after Komsa and Pasquarello, Phys. Rev. Lett. 110, 095505, 2013), whose permittivity is the slab's own answer to a field in r²SCAN. With a hole the bands' fillings are held, with few or no empty bands, so VASP's warnings of too few bands and of their order are expected. The energy is minimised until a step gains under 3 meV, or for at most 16 steps (twice, if those still gain over 30), in PBEsol from the ground state's orbitals, and then in each other functional from the last one's. That aims at the state which grows out of the ground state, though where the hole pulls an empty level down, electrons can drift into it. HSE06 took one point of that mesh, plus r²SCAN's change from there to the whole mesh. Charges are Bader's, from critic2, and count the hole's own. They're only a rough guide to a shift, since a hole makes its atom's basin swell, and the border between two atoms of one element moves easily. So a species' gain of Bader electrons overstates what the hole draws from the slab, most of all where its atom is bonded to the surface. A bond here is a distance within about 0.4 Å of the sum of two covalent radii.", "scale": "The calculation gives only differences, so each functional is made to match one measured line of each element, which no shift depends on: O 1s at 539.9 eV in H2O gas (as given by Ozaki et al., 2016); C 1s at 290.84 eV in CH4 gas (as given by Wang and Chong, 2025); F 1s at 694.31 eV in HF gas (as given by Beach, 1985); Ga 2p3/2 at 1116.4 eV from the Fermi level in gallium (as given by the X-Ray Data Booklet), with HSE06 made to match r²SCAN on GaMe3 gas instead; As 3d5/2 at 41.7 eV from the Fermi level in arsenic (as given by the X-Ray Data Booklet), with HSE06 made to match r²SCAN on AsH3 gas instead. ", "known_errors": "Our lab check was on bare and ended faces of Si, Ge, diamond and SiC, small organic molecules on Si and Ge, and bare III–V faces. r²SCAN missed 31 measured shifts between two lines of one element in one sample by 0.12 eV on average, or 25% of their mean size (HSE06 by 0.12 eV and PBEsol by 0.14 eV), and by 0.6 at most, and had the right sign in 24 of the 25 of 0.2 eV or more. It missed 6 distances between lines of unlike elements by 0.17 eV on average, or 0.06% (HSE06 by 0.16 eV and PBEsol by 0.24 eV), and by 0.3 at most. In a change of those from one species or surface to another it missed by 0.23 eV, or 25% of the changes' mean size. That met our own marks. It had no case like this one, with such a species on this sort of substrate, so these values' errors may be larger. The scale of Ga and As is set in a metallic crystal, and carries over to other materials less well. On such scales r²SCAN's binding energies of gases were off from measurements by -0.1 to +0.1 eV for Sn, -1.2 to -0.3 eV for Ti, -1.1 to -0.3 eV for Cr, +0.3 to +0.4 eV for Fe and +0.2 to +0.9 eV for Co (at most 0.3%), and no other element was tested. A distance between such a line and another element's has that error too, and shifts between like compounds should be surer. On the molecules by which we chose the PAW files, r²SCAN's shifts differed on average from those of all-electron PySCF, whose whole core relaxes, by 0.03 eV for O (2%; 8 molecules; 0.05 eV in the final-state part alone), 0.05 eV for C (1%; 10 molecules; 0.03 eV in the final-state part alone), 0.03 eV for F (3%; 8 molecules; 0.01 eV in the final-state part alone), 0.04 eV for Ga (2%; 4 molecules; 0.29 eV in the final-state part alone) and 0.07 eV for As (3%; 3 molecules; 0.03 eV in the final-state part alone). In tests on a few insulators and semiconductors, a line moved by 0.03 eV on average and 0.16 at most with the holes twice as far apart, at the same coverage (21 holes, in PBEsol); by 0.03 eV on average and 0.10 at most with a thicker slab (9 holes, in PBEsol); by 0.01 eV on average and 0.08 at most with a finer k-mesh (15 holes, in PBEsol); by 0.03 eV on average and 0.13 at most with a cutoff of 600 eV and exact projectors (9 holes, in r²SCAN). Between our thin slabs of one compound, the distance of the substrate's own lines from each other varies by up to about 0.4 eV (0.7 in SrTiO₃). No shift of a surface species from a free molecule was checked against measurements, and such a one also has the error of the face's vacuum level. The lines are for this coverage, and include the field of the species in the other cells. In three PBEsol tests outside metals, a quarter of the coverage moved a line by 0.14 to 0.37 eV, or 14 to 27% of the species' change to the vacuum level. A line also depends on its structure: bonds 0.02 Å shorter moved one molecule's Hf 4f by 0.22 eV.", "substrate": {"about": "Its own lines are of a hole on one atom near the clean slab's middle, which is only 4 Å under its outermost atoms, moved by their initial-state shifts to the mean of that element's atoms there.", "binding_energy_eV": {"Ga 2p3/2": {"r²SCAN": 1121.82, "HSE06": 1121.84, "PBEsol": 1121.66}, "As 3d5/2": {"r²SCAN": 45.7, "HSE06": 45.74, "PBEsol": 45.76}}, "electronic_permittivity_in_the_slab's_middle_in_r²SCAN": 12.4, "change_of_the_vacuum_level_from_the_clean_face's_in_r²SCAN_eV": 0.54}, "lines": [{"line": "O 1s", "atom": "O1", "which_is": "O in Hhfac, bonded to C, and to Ga of the surface", "atoms_like_it_with_itself": 1, "bond_lengths_ang": {"C": [1.31], "surface Ga": [1.88]}, "height_over_the_clean_face's_outermost_heavy_atom_ang": 1.3, "binding_energy_eV": {"r²SCAN": 536.17, "HSE06": 536.07, "PBEsol": 536.22}, "shifts": [{"from": "free Hhfac's O bonded to C", "eV": {"r²SCAN": -2.74, "HSE06": -2.84, "PBEsol": -2.73}, "initial-state_part_in_r²SCAN_eV": -0.92, "final-state_part_in_r²SCAN_eV": -1.82}], "in_r²SCAN": {"bader_charge_without_and_with_the_hole_e": [-1.22, -0.73], "species'_gain_of_bader_electrons_with_the_hole": 0.27, "correction_for_the_hole's_images_already_included_eV": 2.43}}, {"line": "C 1s", "atom": "C2", "which_is": "C in Hhfac, bonded to O and 2 C, and to As of the surface", "atoms_like_it_with_itself": 1, "bond_lengths_ang": {"O": [1.42], "C": [1.49, 1.53], "surface As": [2.05]}, "height_over_the_clean_face's_outermost_heavy_atom_ang": 1.4, "binding_energy_eV": {"r²SCAN": 291.56, "HSE06": 291.67, "PBEsol": 291.51}, "shifts": [{"from": "free Hhfac's C bonded to O and 2 C (the one at 294.33 eV in r²SCAN, 1.31, 1.36 and 1.52 Å from its heavy neighbours)", "eV": {"r²SCAN": -2.76, "HSE06": -2.81, "PBEsol": -2.75}, "initial-state_part_in_r²SCAN_eV": -0.48, "final-state_part_in_r²SCAN_eV": -2.28}], "in_r²SCAN": {"bader_charge_without_and_with_the_hole_e": [0.37, -0.54], "species'_gain_of_bader_electrons_with_the_hole": 0.56, "correction_for_the_hole's_images_already_included_eV": 2.37}}, {"line": "F 1s", "atom": "F3", "which_is": "F in Hhfac, bonded to C", "atoms_like_it_with_itself": 3, "bond_lengths_ang": {"C": [1.34]}, "height_over_the_clean_face's_outermost_heavy_atom_ang": 3.6, "binding_energy_eV": {"r²SCAN": 692.28, "HSE06": 692.27, "PBEsol": 692.25}, "shifts": [{"from": "free Hhfac's F bonded to C (the mean of 3 such atoms, at 694.42 eV in r²SCAN)", "eV": {"r²SCAN": -2.14, "HSE06": -2.21, "PBEsol": -2.13}, "initial-state_part_in_r²SCAN_eV": -1.03, "final-state_part_in_r²SCAN_eV": -1.11}], "in_r²SCAN": {"bader_charge_without_and_with_the_hole_e": [-0.66, 0.07], "species'_gain_of_bader_electrons_with_the_hole": 0.17, "range_of_the_like_atoms'_initial-state_shifts_from_this_one_eV": [0.0, 0.15], "correction_for_the_hole's_images_already_included_eV": 2.91}}, {"line": "F 1s", "atom": "F4", "which_is": "F in Hhfac, bonded to C", "atoms_like_it_with_itself": 3, "bond_lengths_ang": {"C": [1.34]}, "height_over_the_clean_face's_outermost_heavy_atom_ang": 2.3, "binding_energy_eV": {"r²SCAN": 692.67, "HSE06": 692.65, "PBEsol": 692.58}, "shifts": [{"from": "free Hhfac's F bonded to C (the mean of 3 such atoms, at 694.56 eV in r²SCAN, which lie from 694.52 to 694.63)", "eV": {"r²SCAN": -1.89, "HSE06": -1.93, "PBEsol": -1.94}, "initial-state_part_in_r²SCAN_eV": -0.31, "final-state_part_in_r²SCAN_eV": -1.58}], "in_r²SCAN": {"bader_charge_without_and_with_the_hole_e": [-0.68, 0.05], "species'_gain_of_bader_electrons_with_the_hole": 0.19, "range_of_the_like_atoms'_initial-state_shifts_from_this_one_eV": [-0.11, 0.08], "correction_for_the_hole's_images_already_included_eV": 2.56}}, {"line": "O 1s", "atom": "O5", "which_is": "O in Hhfac, bonded to H and C", "atoms_like_it_with_itself": 1, "bond_lengths_ang": {"H": [0.97], "C": [1.42]}, "height_over_the_clean_face's_outermost_heavy_atom_ang": 1.1, "binding_energy_eV": {"r²SCAN": 537.36, "HSE06": 537.34, "PBEsol": 537.29}, "shifts": [{"from": "free Hhfac's O bonded to H and C", "eV": {"r²SCAN": -3.08, "HSE06": -3.07, "PBEsol": -3.1}, "initial-state_part_in_r²SCAN_eV": -1.09, "final-state_part_in_r²SCAN_eV": -1.99}], "in_r²SCAN": {"bader_charge_without_and_with_the_hole_e": [-1.21, null], "species'_gain_of_bader_electrons_with_the_hole": 0.35, "correction_for_the_hole's_images_already_included_eV": 2.37}}, {"line": "C 1s", "atom": "C6", "which_is": "C in Hhfac, bonded to 3 F and C", "atoms_like_it_with_itself": 1, "bond_lengths_ang": {"F": [1.34, 1.34, 1.35], "C": [1.53]}, "height_over_the_clean_face's_outermost_heavy_atom_ang": 3.6, "binding_energy_eV": {"r²SCAN": 296.57, "HSE06": 296.81, "PBEsol": 296.37}, "shifts": [{"from": "free Hhfac's C bonded to 3 F and C (the one at 298.76 eV in r²SCAN, 1.32, 1.34, 1.35 and 1.54 Å from its heavy neighbours)", "eV": {"r²SCAN": -2.18, "HSE06": -2.24, "PBEsol": -2.18}, "initial-state_part_in_r²SCAN_eV": -0.92, "final-state_part_in_r²SCAN_eV": -1.26}], "in_r²SCAN": {"bader_charge_without_and_with_the_hole_e": [1.85, 0.87], "species'_gain_of_bader_electrons_with_the_hole": 0.21, "correction_for_the_hole's_images_already_included_eV": 2.85}}, {"line": "C 1s", "atom": "C7", "which_is": "C in Hhfac, bonded to 3 F and C", "atoms_like_it_with_itself": 1, "bond_lengths_ang": {"F": [1.33, 1.34, 1.36], "C": [1.53]}, "height_over_the_clean_face's_outermost_heavy_atom_ang": 2.0, "doubt": "Its energy was slow to settle, probably as electrons drifted into a level that the hole pulls down. So every functional's value may include some or all of that transfer, and a measured line may be split, or lie higher. ", "binding_energy_eV": {"r²SCAN": 296.77, "HSE06": 297.01, "PBEsol": 296.52}, "shifts": [{"from": "free Hhfac's C bonded to 3 F and C (the one at 299.11 eV in r²SCAN, 1.34, 1.34, 1.34 and 1.52 Å from its heavy neighbours)", "eV": {"r²SCAN": -2.34, "HSE06": -2.35, "PBEsol": -2.37}, "initial-state_part_in_r²SCAN_eV": -0.5, "final-state_part_in_r²SCAN_eV": -1.84}], "in_r²SCAN": {"bader_charge_without_and_with_the_hole_e": [1.85, 0.87], "species'_gain_of_bader_electrons_with_the_hole": 0.3, "correction_for_the_hole's_images_already_included_eV": 2.49}}, {"line": "C 1s", "atom": "C8", "which_is": "C in Hhfac, bonded to O and 2 C", "atoms_like_it_with_itself": 1, "bond_lengths_ang": {"O": [1.31], "C": [1.35, 1.53]}, "height_over_the_clean_face's_outermost_heavy_atom_ang": 2.3, "doubt": "Its energy was slow to settle, probably as electrons drifted into a level that the hole pulls down. So every functional's value may include some or all of that transfer, and a measured line may be split, or lie higher. ", "binding_energy_eV": {"r²SCAN": 291.26, "HSE06": 291.38, "PBEsol": 291.19}, "shifts": [{"from": "free Hhfac's C bonded to O and 2 C (the one at 294.47 eV in r²SCAN, 1.23, 1.43 and 1.54 Å from its heavy neighbours)", "eV": {"r²SCAN": -3.21, "HSE06": -3.35, "PBEsol": -3.18}, "initial-state_part_in_r²SCAN_eV": -1.39, "final-state_part_in_r²SCAN_eV": -1.82}], "in_r²SCAN": {"bader_charge_without_and_with_the_hole_e": [0.6, -0.45], "species'_gain_of_bader_electrons_with_the_hole": 0.3, "correction_for_the_hole's_images_already_included_eV": 2.58}}, {"line": "C 1s", "atom": "C9", "which_is": "C in Hhfac, bonded to H and 2 C", "atoms_like_it_with_itself": 1, "bond_lengths_ang": {"H": [1.08], "C": [1.35, 1.49]}, "height_over_the_clean_face's_outermost_heavy_atom_ang": 2.4, "binding_energy_eV": {"r²SCAN": 289.0, "HSE06": 289.03, "PBEsol": 289.03}, "shifts": [{"from": "free Hhfac's C bonded to H and 2 C", "eV": {"r²SCAN": -2.79, "HSE06": -2.81, "PBEsol": -2.78}, "initial-state_part_in_r²SCAN_eV": -0.96, "final-state_part_in_r²SCAN_eV": -1.83}], "in_r²SCAN": {"bader_charge_without_and_with_the_hole_e": [0.04, -1.22], "species'_gain_of_bader_electrons_with_the_hole": 0.3, "correction_for_the_hole's_images_already_included_eV": 2.61}}, {"line": "Ga 2p3/2", "atom": "Ga10", "which_is": "surface Ga bonded to 3 As, and to O of the species", "atoms_like_it_with_itself": 1, "bond_lengths_ang": {"As": [2.4, 2.43, 2.46], "species O": [1.88]}, "height_over_the_clean_face's_outermost_heavy_atom_ang": -0.4, "binding_energy_eV": {"r²SCAN": 1121.84, "HSE06": 1121.86, "PBEsol": 1121.67}, "shifts": [{"from": "the substrate's own line", "eV": {"r²SCAN": 0.02, "HSE06": 0.02, "PBEsol": 0.01}, "initial-state_part_in_r²SCAN_eV": -0.39, "final-state_part_in_r²SCAN_eV": 0.41}], "in_r²SCAN": {"bader_charge_without_and_with_the_hole_e": [0.99, 1.01], "correction_for_the_hole's_images_already_included_eV": 2.19}}, {"line": "As 3d5/2", "atom": "As11", "which_is": "surface As bonded to 3 Ga, and to C of the species", "atoms_like_it_with_itself": 1, "bond_lengths_ang": {"Ga": [2.45, 2.45, 2.46], "species C": [2.05]}, "height_over_the_clean_face's_outermost_heavy_atom_ang": -0.4, "binding_energy_eV": {"r²SCAN": 46.25, "HSE06": 46.34, "PBEsol": 46.25}, "shifts": [{"from": "the substrate's own line", "eV": {"r²SCAN": 0.55, "HSE06": 0.6, "PBEsol": 0.49}, "initial-state_part_in_r²SCAN_eV": 0.29, "final-state_part_in_r²SCAN_eV": 0.26}], "in_r²SCAN": {"bader_charge_without_and_with_the_hole_e": [-0.3, -0.42], "correction_for_the_hole's_images_already_included_eV": 2.2}}], "agreement_of_the_functionals": {"shifts_whose_sign_they_agree_on": 10, "shifts_whose_sign_they_disagree_on": 0, "other_shifts_within_0.1_eV_of_zero_in_one_or_more": 1, "their_mean_span": "0.07 eV, or 3% of the shifts' mean size"}, "clean_face's_top_atoms'_binding_energies_in_r²SCAN_eV": ["As bonded to 3 Ga, 0.0 Å deep: 45.49", "Ga bonded to 3 As, 0.7 Å deep: 1122.11"], "structure": {"about": "In Å, with z along the outward normal. The atoms with lines are numbered, and the rest of the species and the slab's nearest atoms follow.", "cell_ang": [[11.98, 0.0, 0.0], [0.0, 11.295, 0.0], [0.0, 0.0, 24.0]], "atoms": ["O1 0.00 0.00 0.00", "C2 -1.33 2.94 0.15", "F3 -0.50 -1.21 2.36", "F4 -3.53 2.74 1.02", "O5 -0.43 4.00 -0.12", "C6 0.11 -0.01 2.31", "C7 -2.58 3.63 0.70", "C8 -0.29 0.74 1.04", "C9 -0.83 1.97 1.17", "Ga10 0.33 0.77 -1.68", "As11 -1.79 2.02 -1.63", "F -3.12 4.49 -0.20", "F -2.31 4.35 1.80", "F 1.44 -0.23 2.32", "F -0.20 0.64 3.44", "H -0.93 2.33 2.19", "H 0.47 3.64 -0.04", "As 0.20 -0.78 -3.50", "As 2.19 2.28 -1.29", "Ga -1.83 3.60 -3.51", "Ga -4.00 1.01 -1.88", "Ga -3.82 6.75 -1.89", "Ga 0.15 6.71 -1.85", "As -5.88 2.31 -1.22", "As -3.85 4.94 -3.50", "As 0.20 4.93 -3.49"]}, "run_times": ["the ground state of a slab in VASP, in PBEsol and then r²SCAN, with its answer to a field (75 atoms): 814 s on 16 vCPUs (AMD EPYC).", "the ground state of a slab in VASP, in PBEsol and then r²SCAN and then HSE06 (75 atoms): 1,525 s on 16 vCPUs (AMD EPYC).", "a core hole of a slab in VASP, in PBEsol and then r²SCAN, 11 runs (75 atoms): 387 to 818 s each on 16 vCPUs (AMD EPYC, Intel Xeon).", "a core hole of a slab in VASP, in PBEsol and then r²SCAN and then HSE06, 11 runs (75 atoms): 669 to 1,665 s each on 16 vCPUs (AMD EPYC, Intel Xeon)."]}